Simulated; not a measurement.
{"material": "amorphous Ge₁₄Si₆Te₆₁Se₁₉", "family": "selector and phase-change alloys", "design": {"base": "Te", "second": "Si", "second_percent": 6, "third": "Se", "third_percent": 19, "fourth": "Ge", "fourth_percent": 14}, "nominal_atomic_percent": {"Ge": 14.0, "Se": 19.0, "Si": 6.0, "Te": 61.0}, "method": "One cell of this glass, which learned potentials quenched from the melt and DFT then relaxed. One cell's values scatter about the glass's. The melts were cooled under a load, which was chosen to bring six trial glasses near their measured densities. So fast a quench leaves more disorder than a real glass has, and the composition may really crystallise or unmix. VASP then calculated the cells in r²SCAN+rVV10 at one k-point, without spin. A cell counts as relaxed if no force is over 0.15 eV/Å. A learned potential proposes how the ions follow a strain or a field, and directions in which it slides are pinned. That can leave one cell's modulus a fifth too high. The moduli are Voigt's averages, an upper bound. Neighbours are counted within 0.4 Å of the sum of their covalent radii but not across four-membered rings, and their means are over the atoms. The mean bond length averages each kind of bond's median. The formation energy is from the elements' crystals and molecules, whose runs had their own cutoff and k-meshes, with no correction. The electrons' responses are plain r²SCAN's. The spectrum is of independent electrons on a finer mesh, with the empty bands raised by HSE06's shift. Tauc's line is fitted where α is 100,000 to 400,000 per cm. The index is at 1550 nm, from that spectrum alone. The index leaves out the defects' absorption, below the Tauc gap or under 0.25 eV in r²SCAN. A nearly gapless cell's index can be a fifth from the others'.", "check_against_measurements": {"summary": "Against measurements on chalcogenide films and glasses, this method's mean error, and its root-mean-square error in a change, were: density 3% low and 4% (32 cases, and 1 with no value); Young's modulus 14% low and 20% (32 cases); index 7% high and 11% (18 cases); dielectric constant κ 4% high and 24% (8 cases, and 2 with no value); Tauc gap 22% low and 29% (27 cases). Over amorphous materials of all sorts, they were 1% high and 2% for 50 bond lengths, and 1% high and 13% for 53 coordination numbers. Between like materials the Tauc gap did no better than predicting no change. There were too few cases to judge dielectric constant κ. No formation energy or thermal conductivity was compared.", "properties": {"density": {"bar": "met", "least_change_taken_as_resolved": "10%"}, "Young's modulus": {"bar": "missed, with an error in a change of 20%, against a bar of 13% and 44% for predicting no change", "least_change_taken_as_resolved": "22%"}, "refractive index": {"bar": "missed, with an error in a change of 11%, against a bar of 3.5% and 22% for predicting no change", "least_change_taken_as_resolved": "13%"}, "mean bond length": {"bar": "missed, with an error in a change of 2.7% among films, against a bar of 2% and 22% for predicting no change", "least_change_taken_as_resolved": "4%"}, "mean coordination number": {"bar": "missed, with an error in a change of 13% (15% among films), against a bar of 10% and 69% for predicting no change", "least_change_taken_as_resolved": "17%"}}, "failed": {"Tauc gap, between like materials": "an error in a change of 29%, against a bar of 9% and 24% for predicting no change"}}, "atoms_in_the_cell": {"Ge": 14, "Se": 19, "Si": 6, "Te": 61}, "density_g_per_cm3": 5.093, "youngs_modulus_gpa": 20.142, "mean_coordination": 2.54, "mean_bond_length_angstrom": 2.624, "formation_energy_ev_per_atom": -0.017, "refractive_index": 4.003, "tauc_gap_ev": 0.781, "bulk_modulus_gpa": 15.976, "shear_modulus_gpa": 7.808, "electronic_dielectric_constant": 13.509, "hse06_gap_between_levels_at_gamma_ev": 0.814, "failures": [], "structure_from_the_learned_potential": {"cubic_cell_side_angstrom": 14.997, "positions_angstrom": {"Ge": [[6.501, 9.61, 13.563], [8.624, 4.689, 1.744], [0.004, 1.827, 11.372], [0.993, 13.143, 12.032], [1.679, 13.829, 1.875], [11.403, 14.334, 8.139], [4.166, 7.735, 5.759], [2.562, 1.35, 11.597], [0.572, 2.061, 4.506], [7.764, 0.797, 12.46], [8.383, 8.32, 2.153], [10.074, 10.171, 13.196], [11.011, 9.07, 4.709], [4.651, 0.769, 10.213]], "Se": [[8.016, 11.336, 12.985], [3.925, 6.631, 3.631], [0.327, 6.997, 3.612], [2.287, 8.411, 0.62], [1.835, 4.779, 0.891], [11.384, 14.683, 5.849], [1.881, 12.855, 9.828], [2.406, 14.604, 13.238], [4.412, 9.973, 9.492], [5.532, 13.64, 10.618], [3.391, 3.178, 12.901], [4.31, 10.537, 13.207], [13.798, 10.158, 2.0], [1.142, 6.189, 12.741], [9.033, 10.034, 3.714], [11.752, 7.184, 3.384], [1.431, 9.303, 11.214], [6.227, 7.05, 6.825], [13.719, 6.966, 0.232]], "Si": [[2.246, 8.016, 2.902], [0.963, 6.69, 14.981], [1.494, 4.125, 13.731], [2.221, 10.623, 9.507], [13.691, 7.973, 2.334], [3.727, 9.13, 11.511]], "Te": [[0.577, 11.248, 13.744], [5.48, 13.682, 4.682], [8.069, 12.587, 7.704], [7.519, 9.877, 7.331], [4.472, 13.355, 7.192], [13.693, 7.081, 9.304], [14.951, 13.33, 3.794], [14.275, 1.984, 2.238], [4.39, 6.757, 11.991], [11.823, 2.911, 3.44], [6.934, 7.794, 11.727], [8.296, 13.389, 5.002], [9.232, 1.607, 5.847], [13.275, 10.743, 7.671], [7.25, 5.378, 14.646], [3.087, 2.311, 3.819], [8.342, 13.263, 1.559], [11.136, 4.563, 1.068], [11.048, 0.699, 14.814], [12.487, 5.095, 10.843], [11.311, 8.814, 11.313], [1.97, 7.472, 7.174], [12.877, 11.061, 10.932], [10.156, 8.247, 7.026], [4.955, 10.151, 5.218], [2.554, 4.441, 6.643], [10.725, 3.975, 6.556], [2.495, 10.37, 3.723], [5.804, 14.232, 13.215], [13.031, 10.734, 4.855], [7.33, 2.471, 2.366], [2.206, 1.345, 1.362], [10.186, 0.455, 2.413], [3.833, 1.065, 7.799], [14.62, 13.319, 0.315], [6.921, 3.429, 5.202], [2.939, 3.859, 9.263], [1.293, 10.29, 7.202], [14.857, 3.971, 6.069], [10.664, 11.634, 1.5], [6.602, 4.681, 7.913], [10.062, 6.265, 13.721], [11.618, 12.112, 13.899], [3.96, 12.58, 1.488], [14.409, 2.754, 13.725], [5.428, 14.915, 1.227], [13.975, 14.58, 8.715], [6.585, 2.452, 10.785], [8.033, 6.212, 3.737], [5.238, 3.925, 1.244], [9.3, 4.807, 8.785], [13.683, 14.493, 11.619], [10.775, 11.849, 8.909], [6.149, 9.205, 1.122], [12.647, 6.723, 6.818], [10.389, 8.602, 0.308], [9.664, 14.281, 11.455], [0.712, 14.821, 5.937], [9.484, 0.774, 9.111], [9.106, 2.476, 13.962], [13.352, 2.812, 9.568]]}}, "structure_relaxed_by_dft": {"cubic_cell_side_angstrom": 15.057, "positions_angstrom": {"Ge": [[6.671, 9.611, 13.495], [8.725, 4.825, 1.709], [14.901, 1.804, 11.353], [0.997, 13.225, 12.084], [1.792, 13.914, 1.814], [11.334, 14.383, 8.102], [4.217, 7.615, 5.91], [2.461, 1.487, 11.341], [0.524, 2.181, 4.488], [7.708, 0.88, 12.518], [8.492, 8.368, 2.067], [10.298, 10.283, 13.166], [10.989, 9.132, 4.741], [4.679, 0.698, 10.196]], "Se": [[8.179, 11.329, 12.814], [3.963, 6.535, 3.738], [0.412, 6.861, 3.733], [2.373, 8.415, 0.754], [1.677, 4.771, 0.868], [11.383, 14.709, 5.824], [1.871, 12.912, 9.864], [2.275, 14.835, 13.183], [4.436, 10.035, 9.497], [5.678, 13.684, 10.688], [3.239, 3.246, 12.876], [4.466, 10.529, 13.225], [13.928, 10.176, 2.481], [1.033, 6.336, 12.842], [9.057, 10.119, 3.65], [11.774, 7.225, 3.457], [1.494, 9.366, 11.305], [6.355, 6.981, 6.829], [13.832, 7.314, 0.365]], "Si": [[2.326, 7.953, 3.022], [0.975, 6.775, 0.042], [1.353, 4.204, 13.722], [2.242, 10.675, 9.574], [13.806, 7.911, 2.599], [3.804, 9.151, 11.521]], "Te": [[0.717, 11.288, 13.785], [5.681, 13.299, 4.639], [8.059, 12.651, 7.865], [7.559, 9.913, 7.412], [4.47, 13.269, 7.096], [13.907, 6.849, 9.259], [0.281, 13.39, 3.916], [14.212, 2.029, 2.264], [4.482, 6.765, 11.923], [11.742, 2.818, 3.452], [7.006, 7.807, 11.616], [8.479, 13.448, 5.126], [9.088, 1.817, 5.829], [13.487, 10.657, 7.881], [7.535, 5.605, 14.566], [3.021, 2.296, 3.7], [8.021, 13.322, 1.615], [11.28, 4.542, 1.169], [10.944, 0.665, 14.795], [12.399, 5.073, 10.774], [11.567, 8.734, 11.431], [2.04, 7.283, 7.347], [13.172, 10.917, 10.662], [10.259, 8.332, 7.089], [5.006, 10.081, 5.401], [2.523, 4.3, 6.989], [10.673, 4.061, 6.55], [2.575, 10.301, 3.851], [5.791, 14.317, 13.265], [12.894, 10.966, 4.707], [7.242, 2.674, 2.344], [2.168, 1.39, 1.239], [10.014, 0.337, 2.284], [4.232, 0.937, 7.652], [14.71, 13.131, 0.469], [6.869, 3.533, 5.137], [2.655, 3.939, 9.729], [1.283, 10.215, 7.283], [14.905, 3.996, 6.212], [10.561, 11.638, 1.521], [6.64, 4.728, 8.156], [10.249, 6.398, 13.774], [11.675, 12.29, 14.059], [4.086, 12.687, 1.453], [14.326, 2.831, 13.686], [5.575, 15.029, 1.224], [13.894, 14.619, 8.713], [6.442, 2.547, 10.921], [8.097, 6.34, 3.722], [5.287, 4.07, 1.034], [9.337, 4.888, 8.884], [13.691, 14.469, 11.603], [10.666, 11.914, 8.9], [6.277, 9.218, 1.002], [12.735, 6.764, 6.786], [10.552, 8.824, 0.313], [9.584, 14.398, 11.468], [0.695, 0.028, 6.014], [9.38, 0.761, 9.086], [9.08, 2.566, 14.003], [13.116, 2.691, 9.609]]}}, "run_times": ["melt and quench on a learned NEP in LAMMPS, and an anneal on PET-MAD-S 1.6, 6 runs (100 atoms): 880 to 947 s each on 4 vCPUs (AMD EPYC).", "r²SCAN+rVV10 relaxation in VASP, 6 runs (100 atoms): 1,023 to 2,242 s each on 16 vCPUs (AMD EPYC, Intel Xeon).", "r²SCAN response to a field in VASP, with no result, 3 runs: 132 to 11,059 s each on 16 vCPUs (AMD EPYC, Intel Xeon).", "r²SCAN+rVV10 elastic constants in VASP, 6 runs (100 atoms): 1,090 to 1,569 s each on 16 vCPUs (AMD EPYC, Intel Xeon).", "HSE06 levels in VASP, 4 runs (100 atoms): 172 to 568 s each on 16 vCPUs (AMD EPYC).", "r²SCAN optical spectrum in VASP, 4 runs (100 atoms): 577 to 872 s each on 16 vCPUs (AMD EPYC, Intel Xeon).", "r²SCAN response to a field in VASP (100 atoms): 2,396 s on 16 vCPUs (Intel Xeon).", "r²SCAN+rVV10 force constants in VASP (100 atoms): 777 s on 16 vCPUs (AMD EPYC)."]}